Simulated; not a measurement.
{"formula": "TiO2", "space_group": "I4_1/amd", "property": "the optical frequencies, with the atoms that move in each", "method": {"name": "lattice dynamics at Γ, starting from the crystal as relaxed in AM05", "program": "VASP 6.6.1", "run_in": "AM05", "as_run": ["VASP calculated the vibrations at Γ from displacements in AM05, for the relaxed crystal."], "in_general": "The harmonic frequencies at the zone centre of the primitive cell are calculated in the ground state's own method and magnetic order, for a metal or an insulator. They leave out the longitudinal shift, anharmonicity and the rest of the zone, so they can't show that a crystal is stable. Against 15 or more crystals' measurements, r²SCAN's and HSE06's highest frequency was typically 2 or 3% off, more if soft. Our DFT code gives the force constants, or VASP the forces on displaced atoms, from which our own scripts take them. The scripts impose the crystal's symmetry and the acoustic sum rule, and find the modes."}, "notes": ["VASP calculated the vibrations at Γ from displacements in AM05, for the relaxed crystal."], "values": {"lowest_optical_vibration_at_Γ_in_cm⁻¹": 122, "highest_vibration_at_Γ_without_the_longitudinal_shift_in_cm⁻¹": 610}, "structure": {"origin_choice": 2, "cell": {"a": 3.769, "c": 9.586}, "sites": [["Ti", "4a", 0, 0.75, 0.125], ["O", "8e", 0, 0.25, 0.0819]], "relaxed_in": "AM05", "starting_structure": "a measured one from the Crystallography Open Database"}, "notes_on_the_results": {"notes": ["Optical vibrations at Γ in cm⁻¹, each with the element that has the largest share of its kinetic energy: 122 (×2, 100% Ti), 170 (×2, 100% O), 218 (×2, 61% O), 321 (60% O), 369 (99% Ti), 406 (×2, 99% O), 487 (99% O), 510 (100% O), 536 (100% O), 610 (×2, 100% O). In a polar crystal these are the transverse frequencies.", "Each element's frequency in cm⁻¹, if one of its atoms moved in every primitive cell, all in step, with the other atoms held, as a root mean square over sites and directions: Ti 204 and O 411. That leaves out the forces between an atom and its own copies, the nearest 3.8 Å away, so an atom that moved alone could be far faster. The root mean square of all the frequencies at Γ, with the three acoustic ones as zero, is 356 cm⁻¹."]}, "run_times": {"this_calculation": ["VASP, AM05 forces in one displaced cell for Γ phonons, 5 runs (6 atoms, 200 k-points): 21 to 48 s each on 16 vCPUs, summing to 2.8 min."]}}